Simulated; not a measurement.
{"material": "amorphous Ba₂Ta₂O₇ on GaN", "family": "amorphous insulators on GaN and silicon carbide", "design": {"channel": "GaN", "host": "Ba", "guest": "Ta", "share": 0.5, "nitrogen": 0}, "what": "one cell of amorphous Ba₂Ta₂O₇", "formula": "Ba18Ta18O63", "method": "Quenched from the melt with the learned potential PET-MAD, which also gave the vibrations, and relaxed with its cell in r²SCAN (our DFT code). The gap with vibrations is from one snapshot, so its difference from the gap at rest is noisy. A gap is at Γ. It passes over one filled level for every 20 anions, and up to as many empty ones that are spread over fewer than ten atoms. The optical permittivity is from r²SCAN in VASP.", "check_against_measurements": {"summary": "Barriers for holes were compared with 18 photoemission values from three groups, mostly of simple oxides on GaN. A change of insulator within one group's values was 0.63 eV off, against 1.03 eV for predicting no change, but among the metal oxides alone it was hardly better than predicting no change. Barriers for electrons failed the same check (1.6 eV off, no better than no change), and oxynitrides, the interface's own dipole and the other properties are unchecked.", "properties": {"barrier for holes": {"bar": "missed, with an error in a change of 0.63 eV, where 0.5 was allowed and predicting no change gives 1.03", "least_change_taken_as_resolved": "0.65 eV"}}, "failed": {"barrier for electrons": "an error in a change of 1.63 eV, against a bar of 0.50 and 1.60 for predicting no change"}}, "known_limit": "Against 12 measured cases on GaN and SiC, ten of this method's conduction edges were within about 0.8 eV, as often high as low. MgO's was about 3 eV too low, and that of an oxide of Al and Ti 1.5 eV too high. So a change in the barrier for electrons between insulators was no better than predicting none.", "caveats": ["By our own rule, a cell is partly crystallised if its cations' strongest Bragg peak is over half a perfect crystal's. Glassy ones have 0.15 to 0.4 of it, and some lie between.", "The hybrid's gaps of these glasses can miss those of real films by about 2 eV either way. Silica's is 9.9 eV against a measured 8.9 (Afanas'ev and Stesmans, 2000), and MgO's barriers on GaN are 2.3 eV for holes and 0.1 for electrons, against a measured 1.2 and 2.8 (Supardan and colleagues, 2019)."], "quench_ps": 14.1, "partly_crystallised": false, "density_g_cm3": 6.305, "optical_permittivity_zz": 3.366, "gap_ev": {"r2scan": 4.498, "hse06": 5.57, "dielectric_dependent_pbe0": 6.774, "dielectric_dependent_pbe0_with_vibrations": 6.775}, "cations": {"Ba": {"anions_around": 7.167, "median_bond_angstrom": 2.775}, "Ta": {"anions_around": 4.889, "median_bond_angstrom": 1.915}}, "largest_force_left_ev_angstrom": 0.044, "structure_from_learned_potential": {"lattice_angstrom": [[12.176, 0.0, 0.0], [0.0, 12.176, 0.0], [0.0, 0.0, 12.176]], "sites_fractional": [["Ta", 0.8922, 0.8587, 0.3429], ["Ta", 0.0907, 0.7563, 0.2023], ["O", 0.7957, 0.52, 0.0873], ["Ba", 0.2032, 0.5721, 0.3959], ["Ba", 0.8828, 0.8348, 0.0033], ["O", 0.2008, 0.6443, 0.9379], ["Ta", 0.8149, 0.0893, 0.5405], ["Ba", 0.6225, 0.871, 0.2078], ["O", 0.4634, 0.3062, 0.0912], ["O", 0.6977, 0.9873, 0.5559], ["Ta", 0.3727, 0.9586, 0.0335], ["O", 0.2273, 0.0019, 0.3681], ["O", 0.3649, 0.468, 0.2856], ["Ba", 0.8366, 0.1439, 0.1968], ["O", 0.0838, 0.2591, 0.3772], ["O", 0.0964, 0.8134, 0.0554], ["O", 0.902, 0.9497, 0.4715], ["Ta", 0.9555, 0.3378, 0.4114], ["O", 0.4688, 0.9514, 0.3517], ["O", 0.5052, 0.7163, 0.311], ["Ba", 0.0926, 0.0828, 0.5002], ["Ta", 0.3712, 0.4189, 0.126], ["O", 0.6736, 0.0681, 0.7966], ["O", 0.1812, 0.9269, 0.6091], ["O", 0.6897, 0.3989, 0.9143], ["O", 0.7013, 0.9434, 0.0072], ["O", 0.3883, 0.1766, 0.3073], ["O", 0.0405, 0.1989, 0.9014], ["Ba", 0.682, 0.3851, 0.5129], ["O", 0.0552, 0.3618, 0.7268], ["Ta", 0.2305, 0.7815, 0.6045], ["O", 0.6112, 0.616, 0.5769], ["Ba", 0.3773, 0.3208, 0.4671], ["O", 0.6424, 0.5122, 0.3338], ["Ba", 0.2069, 0.1647, 0.2104], ["Ta", 0.5034, 0.5659, 0.3065], ["Ta", 0.1445, 0.7764, 0.9001], ["Ta", 0.3218, 0.8955, 0.3325], ["O", 0.0483, 0.8174, 0.3471], ["Ba", 0.9545, 0.866, 0.6782], ["O", 0.0175, 0.0623, 0.0955], ["O", 0.0061, 0.7379, 0.8474], ["Ta", 0.1973, 0.3352, 0.6848], ["Ta", 0.6914, 0.6334, 0.7248], ["Ba", 0.8593, 0.575, 0.2775], ["Ta", 0.7883, 0.5093, 0.9375], ["O", 0.0606, 0.9509, 0.872], ["O", 0.8943, 0.344, 0.5531], ["O", 0.003, 0.4852, 0.4187], ["O", 0.2437, 0.7804, 0.2499], ["O", 0.2276, 0.1965, 0.626], ["O", 0.5329, 0.6148, 0.766], ["O", 0.2758, 0.3551, 0.8114], ["O", 0.7829, 0.7618, 0.3778], ["O", 0.6226, 0.0816, 0.2368], ["O", 0.7043, 0.1799, 0.0095], ["Ta", 0.6365, 0.0632, 0.9452], ["Ba", 0.6541, 0.361, 0.1598], ["O", 0.715, 0.1909, 0.6106], ["O", 0.7693, 0.5067, 0.702], ["Ta", 0.0901, 0.0719, 0.963], ["O", 0.4755, 0.851, 0.0558], ["O", 0.5198, 0.1179, 0.5061], ["O", 0.482, 0.1736, 0.7253], ["O", 0.853, 0.353, 0.2974], ["O", 0.5067, 0.5315, 0.1518], ["O", 0.9182, 0.0834, 0.6511], ["O", 0.2881, 0.8696, 0.9428], ["O", 0.4724, 0.4192, 0.6479], ["O", 0.8276, 0.9502, 0.2425], ["O", 0.7347, 0.6486, 0.8817], ["O", 0.8704, 0.1655, 0.4184], ["O", 0.2435, 0.0808, 0.9884], ["O", 0.9222, 0.4631, 0.8864], ["O", 0.4991, 0.9539, 0.6696], ["O", 0.4781, 0.0599, 0.9625], ["O", 0.7681, 0.7511, 0.6731], ["Ba", 0.4815, 0.3401, 0.8615], ["Ba", 0.134, 0.4385, 0.9561], ["O", 0.9265, 0.7638, 0.1937], ["O", 0.3147, 0.8063, 0.4661], ["O", 0.2241, 0.7901, 0.7626], ["O", 0.2303, 0.3577, 0.1297], ["Ba", 0.3143, 0.0357, 0.7507], ["O", 0.4429, 0.5428, 0.4619], ["Ba", 0.8675, 0.2631, 0.7809], ["Ba", 0.58, 0.8229, 0.506], ["Ta", 0.5783, 0.0826, 0.6518], ["Ba", 0.4185, 0.6757, 0.9419], ["O", 0.3463, 0.6642, 0.6332], ["O", 0.5835, 0.2709, 0.3606], ["O", 0.0912, 0.6085, 0.2098], ["O", 0.3572, 0.4862, 0.9905], ["Ba", 0.9766, 0.5333, 0.6412], ["O", 0.226, 0.4371, 0.5746], ["O", 0.3274, 0.9732, 0.1776], ["Ta", 0.466, 0.5667, 0.6179], ["Ta", 0.5254, 0.1286, 0.346], ["O", 0.1074, 0.7028, 0.5716]]}, "structure_after_r2scan": {"lattice_angstrom": [[11.607, -0.222, 0.099], [-0.222, 12.342, -0.434], [0.099, -0.434, 12.405]], "sites_fractional": [["Ta", 0.8999, 0.849, 0.3412], ["Ta", 0.0723, 0.7305, 0.1671], ["O", 0.7771, 0.4803, 0.0946], ["Ba", 0.1837, 0.6134, 0.3888], ["Ba", 0.8583, 0.7984, 0.9633], ["O", 0.2099, 0.6144, 0.8711], ["Ta", 0.8454, 0.0823, 0.5357], ["Ba", 0.6247, 0.8813, 0.2062], ["O", 0.4219, 0.2855, 0.1536], ["O", 0.7352, 0.9725, 0.5865], ["Ta", 0.3776, 0.9411, 0.016], ["O", 0.1775, 0.9748, 0.3188], ["O", 0.3412, 0.4956, 0.2854], ["Ba", 0.8458, 0.1354, 0.2056], ["O", 0.1115, 0.286, 0.3848], ["O", 0.0835, 0.7761, 0.0217], ["O", 0.9304, 0.9437, 0.4664], ["Ta", 0.9669, 0.3445, 0.4207], ["O", 0.4498, 0.9444, 0.3404], ["O", 0.5228, 0.7153, 0.3019], ["Ba", 0.1324, 0.0999, 0.4832], ["Ta", 0.3529, 0.4153, 0.1408], ["O", 0.7028, 0.0789, 0.8044], ["O", 0.2254, 0.9647, 0.6023], ["O", 0.7146, 0.3622, 0.8878], ["O", 0.7219, 0.9578, 0.0099], ["O", 0.3499, 0.1448, 0.3679], ["O", 0.0567, 0.1952, 0.893], ["Ba", 0.681, 0.3776, 0.5251], ["O", 0.0759, 0.3892, 0.7399], ["Ta", 0.2368, 0.8145, 0.6004], ["O", 0.5955, 0.6445, 0.602], ["Ba", 0.3457, 0.3456, 0.4372], ["O", 0.6361, 0.5049, 0.3502], ["Ba", 0.2258, 0.1602, 0.1964], ["Ta", 0.5029, 0.5693, 0.311], ["Ta", 0.1512, 0.7482, 0.8745], ["Ta", 0.2969, 0.8861, 0.3052], ["O", 0.0406, 0.7643, 0.327], ["Ba", 0.9397, 0.8773, 0.6812], ["O", 0.0307, 0.0873, 0.0966], ["O", 0.006, 0.7233, 0.8126], ["Ta", 0.2252, 0.3727, 0.6964], ["Ta", 0.6667, 0.6342, 0.7429], ["Ba", 0.851, 0.5635, 0.2803], ["Ta", 0.7756, 0.4903, 0.9479], ["O", 0.9955, 0.9554, 0.8824], ["O", 0.913, 0.3519, 0.5631], ["O", 0.0012, 0.4961, 0.4245], ["O", 0.2382, 0.7634, 0.2127], ["O", 0.2413, 0.2519, 0.6035], ["O", 0.4958, 0.5981, 0.7734], ["O", 0.2921, 0.3309, 0.8179], ["O", 0.7794, 0.7631, 0.3815], ["O", 0.6098, 0.0915, 0.2554], ["O", 0.702, 0.184, 0.033], ["Ta", 0.6511, 0.067, 0.9489], ["Ba", 0.6367, 0.3277, 0.1942], ["O", 0.7427, 0.185, 0.605], ["O", 0.7561, 0.5195, 0.7011], ["Ta", 0.0789, 0.0675, 0.9552], ["O", 0.4966, 0.8513, 0.0391], ["O", 0.5584, 0.0721, 0.5072], ["O", 0.5202, 0.1912, 0.7166], ["O", 0.8473, 0.3446, 0.3187], ["O", 0.5111, 0.5106, 0.1626], ["O", 0.957, 0.0948, 0.6378], ["O", 0.2942, 0.8247, 0.9475], ["O", 0.4784, 0.4284, 0.6204], ["O", 0.8339, 0.9481, 0.2589], ["O", 0.6817, 0.6082, 0.9069], ["O", 0.9031, 0.1615, 0.4195], ["O", 0.2413, 0.0442, 0.9606], ["O", 0.9233, 0.4974, 0.8961], ["O", 0.5048, 0.9659, 0.6876], ["O", 0.4851, 0.0499, 0.9526], ["O", 0.7562, 0.759, 0.7544], ["Ba", 0.5057, 0.3766, 0.8274], ["Ba", 0.1235, 0.4283, 0.9649], ["O", 0.9096, 0.7582, 0.1724], ["O", 0.2869, 0.8125, 0.4377], ["O", 0.2077, 0.828, 0.7556], ["O", 0.2019, 0.361, 0.1418], ["Ba", 0.3248, 0.0904, 0.7547], ["O", 0.4312, 0.5675, 0.4612], ["Ba", 0.8873, 0.2624, 0.7691], ["Ba", 0.5562, 0.8309, 0.5063], ["Ta", 0.6098, 0.0767, 0.664], ["Ba", 0.4283, 0.6564, 0.9718], ["O", 0.366, 0.7219, 0.6182], ["O", 0.5479, 0.2649, 0.3929], ["O", 0.0705, 0.5853, 0.1619], ["O", 0.3549, 0.4636, 0.0015], ["Ba", 0.9828, 0.5545, 0.6655], ["O", 0.2701, 0.5051, 0.6297], ["O", 0.3334, 0.9669, 0.1582], ["Ta", 0.4363, 0.5753, 0.6181], ["Ta", 0.5076, 0.1145, 0.3733], ["O", 0.1014, 0.736, 0.5721]]}, "run_times": ["r²SCAN and HSE06 on the channel's crystal in our DFT code (4 atoms): 11 s on 16 vCPUs (Intel Xeon).", "melt, quench and vibrations of the glass with PET-MAD, 6 runs (99 atoms): 1,516 to 2,154 s each on 4 vCPUs (AMD EPYC).", "r²SCAN relaxation of the glass in our DFT code, 6 runs (99 atoms): 281 to 821 s each on 16 vCPUs (AMD EPYC, Intel Xeon).", "levels of the glass in our DFT code, once with HSE06 and twice with dielectric-dependent PBE0, 6 runs (99 atoms): 267 to 786 s each on 16 vCPUs (AMD EPYC, Intel Xeon).", "melt and quench of the insulator on the channel with PET-MAD, 10 runs (276 atoms): 666 to 1,344 s each on 16 vCPUs (AMD EPYC, Intel Xeon).", "r²SCAN relaxation of the stack in our DFT code, 10 runs (366 atoms): 600 to 1,036 s each on 16 vCPUs (AMD EPYC, Intel Xeon)."]}